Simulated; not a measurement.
{"material": "amorphous Sn₇₇Ga₁₂In₁₁ oxide", "family": "amorphous oxide semiconductors", "design": {"base": "Sn", "second": "In", "second_percent": 11, "third": "Ga", "third_percent": 12, "fourth": null, "fourth_percent": 0}, "nominal_atomic_percent": {"Ga": 4.16, "In": 3.81, "O": 65.34, "Sn": 26.69}, "method": "One cell of this glass, which learned potentials quenched from the melt and DFT then relaxed. One cell's values scatter about the glass's. Springs kept the hot anions from pairing. So fast a quench leaves more disorder than a real glass has, and the composition may really crystallise or unmix. VASP then calculated the cells in r²SCAN+rVV10 at one k-point, without spin. A cell counts as relaxed if no force is over 0.15 eV/Å. A learned potential proposes how the ions follow a strain or a field, and directions in which it slides are pinned. That can leave one cell's modulus a fifth too high. The moduli are Voigt's averages, an upper bound. Neighbours are counted within 1.32 times the cation's usual distance to its three nearest anions, and their means are over the cations. The mean bond length averages each kind of bond's median. The formation energy is from the elements' crystals and molecules, whose runs had their own cutoff and k-meshes, with no correction. The electrons' responses are plain r²SCAN's. ε∞ is from our DFT code, by perturbation theory on a 3×3×3 mesh, with the cells as VASP had relaxed them. The ions' part of κ is VASP's, with Born charges from a finite field at one k-point. The spectrum is VASP's, of independent electrons on a 3×3×3 mesh, with the empty bands raised by HSE06's shift. Tauc's line is fitted where α is 30,000 to 200,000 per cm, and no gap is given where it ends well below the cells' lowest transitions. The index is at 633 nm, from our DFT code's ε∞, with that spectrum's dispersion.", "check_against_measurements": {"summary": "Against measurements on dense films and bulk glasses of oxides and oxynitrides, this method's mean error, and its root-mean-square error in a change, were: density 1% low and 5% (45 cases); Young's modulus 18% low and 21% (29 cases); index 1% high and 3% (34 cases); dielectric constant κ 3% low and 37% (76 cases); Tauc gap 13% low and 23% (31 cases, and 1 with no value). Over amorphous materials of all sorts, they were 1% high and 2% for 50 bond lengths, and 1% high and 13% for 53 coordination numbers. No formation energy or thermal conductivity was compared. Those cases had ε∞ from VASP's finite field at one k-point, so the index and κ with our DFT code's ε∞ haven't been compared with measurements.", "properties": {"density": {"bar": "met", "least_change_taken_as_resolved": "12%"}, "Young's modulus": {"bar": "missed, with an error in a change of 21% (23% among films), against a bar of 11% and 64% for predicting no change", "least_change_taken_as_resolved": "26%"}, "refractive index": {"bar": "missed, with an error in a change of 4.1% among films, against a bar of 3.5% and 19% for predicting no change", "least_change_taken_as_resolved": "7%"}, "dielectric constant κ": {"bar": "missed, with an error in a change of 37% (45% among films), against a bar of 15% and 90% for predicting no change", "least_change_taken_as_resolved": "57%"}, "mean bond length": {"bar": "missed, with an error in a change of 2.7% among films, against a bar of 2% and 22% for predicting no change", "least_change_taken_as_resolved": "4%"}, "mean coordination number": {"bar": "missed, with an error in a change of 13% (15% among films), against a bar of 10% and 69% for predicting no change", "least_change_taken_as_resolved": "17%"}}}, "atoms_in_the_cell": {"Ga": 4, "In": 4, "O": 66, "Sn": 27}, "density_g_per_cm3": 6.498, "youngs_modulus_gpa": 126.643, "mean_coordination": 5.829, "mean_bond_length_angstrom": 2.062, "formation_energy_ev_per_atom": -1.775, "static_dielectric_constant": 14.435, "refractive_index": 2.126, "tauc_gap_ev": 2.33, "bulk_modulus_gpa": 117.195, "shear_modulus_gpa": 47.975, "electronic_dielectric_constant": 4.29, "hse06_gap_between_levels_at_gamma_ev": 2.234, "failures": [], "structure_from_the_learned_potential": {"cubic_cell_side_angstrom": 10.855, "positions_angstrom": {"Ga": [[3.104, 8.081, 2.631], [6.836, 7.376, 2.976], [1.479, 5.503, 8.467], [10.73, 8.378, 8.341]], "In": [[6.719, 4.704, 1.316], [4.469, 7.499, 5.422], [10.634, 7.916, 2.134], [4.024, 4.678, 3.476]], "O": [[9.027, 7.742, 8.862], [5.887, 3.642, 4.114], [2.871, 4.095, 1.839], [10.533, 10.05, 1.942], [10.822, 5.613, 2.229], [2.447, 8.011, 5.974], [0.202, 1.052, 9.061], [5.848, 6.742, 6.838], [7.773, 8.831, 6.436], [3.809, 6.704, 0.186], [8.72, 2.771, 7.893], [8.23, 3.721, 5.377], [0.683, 9.28, 9.84], [7.628, 1.143, 5.757], [3.383, 9.579, 3.722], [8.392, 4.065, 2.689], [7.599, 6.275, 4.463], [4.57, 5.374, 5.42], [8.768, 9.914, 4.263], [10.579, 4.998, 5.174], [4.646, 9.392, 6.299], [8.801, 9.497, 10.76], [6.13, 9.504, 9.248], [5.719, 3.589, 7.057], [1.447, 7.341, 8.565], [3.898, 1.449, 1.791], [8.094, 5.556, 7.181], [10.54, 7.358, 6.669], [10.602, 4.919, 8.805], [0.268, 2.918, 6.969], [10.499, 7.391, 4.155], [4.029, 0.867, 9.639], [2.889, 6.642, 3.778], [8.602, 7.12, 2.288], [10.342, 7.206, 0.142], [5.159, 3.925, 0.045], [4.307, 8.935, 1.482], [2.797, 3.652, 4.911], [8.838, 1.471, 3.026], [1.553, 5.655, 10.549], [6.873, 2.592, 1.41], [3.691, 8.797, 9.547], [1.522, 0.692, 0.369], [6.742, 8.095, 1.118], [8.195, 0.308, 8.218], [9.031, 1.126, 0.053], [2.524, 10.58, 7.676], [10.415, 9.903, 7.219], [1.725, 8.154, 1.458], [6.637, 6.933, 9.679], [0.65, 9.702, 4.655], [6.574, 1.771, 9.61], [6.008, 0.523, 3.877], [3.317, 4.958, 8.689], [2.733, 2.435, 7.392], [10.72, 3.213, 0.764], [2.754, 0.934, 5.035], [5.596, 0.554, 7.083], [5.58, 5.967, 2.475], [6.025, 0.096, 0.815], [2.467, 2.925, 10.445], [0.861, 1.857, 3.194], [10.496, 1.199, 5.427], [1.924, 5.314, 6.664], [5.919, 8.574, 4.083], [8.418, 5.262, 0.135]], "Sn": [[6.629, 4.991, 5.752], [9.351, 5.578, 3.627], [6.899, 1.958, 7.602], [1.42, 2.315, 5.386], [3.364, 4.744, 10.736], [10.604, 10.689, 10.852], [4.784, 10.579, 2.527], [7.471, 10.827, 10.103], [3.661, 4.104, 6.824], [10.367, 0.252, 3.639], [2.171, 1.417, 9.058], [5.2, 1.889, 0.224], [7.405, 7.364, 7.82], [8.914, 2.58, 1.372], [6.542, 10.184, 5.48], [8.342, 7.439, 10.852], [5.245, 8.128, 10.658], [10.507, 5.169, 0.224], [9.909, 1.079, 7.414], [1.144, 6.579, 5.349], [4.44, 10.23, 8.245], [2.465, 9.984, 5.614], [9.744, 8.854, 5.593], [1.903, 2.298, 1.512], [2.071, 7.837, 10.379], [7.346, 2.316, 4.108], [9.67, 4.331, 6.999]]}}, "structure_relaxed_by_dft": {"cubic_cell_side_angstrom": 10.851, "positions_angstrom": {"Ga": [[3.096, 8.078, 2.636], [6.83, 7.381, 2.974], [1.484, 5.492, 8.462], [10.732, 8.37, 8.337]], "In": [[6.711, 4.715, 1.298], [4.466, 7.504, 5.442], [10.627, 7.927, 2.128], [4.028, 4.672, 3.473]], "O": [[9.023, 7.735, 8.859], [5.876, 3.629, 4.111], [2.878, 4.088, 1.835], [10.526, 10.057, 1.944], [10.824, 5.597, 2.225], [2.447, 8.012, 5.971], [0.2, 1.054, 9.057], [5.834, 6.745, 6.853], [7.772, 8.821, 6.436], [3.816, 6.698, 0.171], [8.717, 2.769, 7.879], [8.23, 3.717, 5.365], [0.688, 9.278, 9.838], [7.63, 1.135, 5.762], [3.373, 9.588, 3.722], [8.379, 4.08, 2.679], [7.595, 6.272, 4.458], [4.576, 5.38, 5.415], [8.759, 9.906, 4.262], [10.584, 4.983, 5.163], [4.655, 9.401, 6.303], [8.801, 9.487, 10.763], [6.135, 9.496, 9.247], [5.722, 3.593, 7.053], [1.463, 7.336, 8.551], [3.887, 1.444, 1.79], [8.093, 5.561, 7.177], [10.549, 7.339, 6.659], [10.594, 4.914, 8.803], [0.275, 2.923, 6.968], [10.493, 7.384, 4.146], [4.025, 0.873, 9.644], [2.863, 6.625, 3.778], [8.601, 7.119, 2.286], [10.342, 7.198, 0.137], [5.152, 3.917, 0.043], [4.309, 8.928, 1.483], [2.808, 3.648, 4.902], [8.843, 1.486, 3.035], [1.557, 5.654, 10.545], [6.861, 2.589, 1.424], [3.692, 8.798, 9.538], [1.521, 0.685, 0.39], [6.741, 8.091, 1.114], [8.195, 0.3, 8.226], [9.025, 1.13, 0.066], [2.517, 10.582, 7.674], [10.415, 9.896, 7.208], [1.722, 8.148, 1.451], [6.628, 6.919, 9.68], [0.646, 9.689, 4.649], [6.57, 1.771, 9.612], [6.005, 0.527, 3.878], [3.33, 4.947, 8.682], [2.745, 2.441, 7.391], [10.725, 3.203, 0.783], [2.743, 0.945, 5.032], [5.583, 0.575, 7.089], [5.568, 5.967, 2.47], [6.028, 0.09, 0.825], [2.44, 2.933, 10.431], [0.852, 1.873, 3.204], [10.491, 1.191, 5.434], [1.935, 5.313, 6.65], [5.915, 8.578, 4.087], [8.421, 5.251, 0.127]], "Sn": [[6.633, 4.993, 5.75], [9.353, 5.571, 3.622], [6.893, 1.964, 7.608], [1.409, 2.333, 5.369], [3.361, 4.74, 10.727], [10.602, 10.687, 10.847], [4.779, 10.578, 2.526], [7.471, 10.821, 10.11], [3.668, 4.106, 6.816], [10.359, 0.252, 3.645], [2.17, 1.429, 9.045], [5.2, 1.884, 0.231], [7.395, 7.36, 7.826], [8.904, 2.589, 1.377], [6.545, 10.179, 5.48], [8.344, 7.434, 10.845], [5.244, 8.123, 10.654], [10.511, 5.16, 0.222], [9.899, 1.073, 7.411], [1.157, 6.573, 5.328], [4.438, 10.234, 8.246], [2.457, 9.989, 5.616], [9.741, 8.837, 5.589], [1.889, 2.304, 1.51], [2.075, 7.837, 10.367], [7.332, 2.306, 4.111], [9.669, 4.331, 6.993]]}}, "run_times": ["r²SCAN response to a field in our DFT code, 4 runs (101 atoms): 27 to 46 s each on one H100."]}